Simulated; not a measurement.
{"formula": "Ag3VO4", "space_group": "Pmn2_1", "property": "refractive index and optical absorption", "method": {"name": "r²SCAN by independent particles, moved to HSE06's gap, without excitons, local fields, phonons or spin–orbit coupling", "program": "dft", "known_error": "In our tests on 54 crystals with direct gaps over 1.2 eV, it missed the refractive index measured below the gap by 3% on average, while Abbe numbers were about a quarter too high, and absorption near the edge was often only half the measured."}, "notes": ["The onsets share the error of HSE06's gap. In our tests on 25 oxides of early transition metals to which it gave 2 to 4 eV, HSE06 missed the measured gap, mostly an edge of absorption, by 0.4 eV on average, and was usually too wide.", "The remaining notes are on the crystal's structure and ground state.", "r²SCAN puts Cu's and Ag's filled d levels too high, so such a compound's gap is typically 0.8 to 1.5 eV too narrow, and can close."], "caution": "The crystal's structure or ground state is in some doubt; see the notes after the results.", "values": {"refractive_index_at_long_wavelengths": 2.26, "electronic_permittivity": 5.12, "refractive_index_at_589_nm": 2.4, "refractive_index_at_589_nm_by_polarisation": {"along a": 2.4, "along b": 2.34, "along c": 2.44}, "birefringence_at_long_wavelengths": 0.075, "birefringence_at_589_nm": 0.107, "abbe_number": null, "onset_of_direct_absorption_at_1_per_μm_eV": 2.72, "onset_above_band_gap_eV": 0.62, "onset_of_direct_absorption_at_10_per_μm_eV": 3.75, "direct_absorption_at_589_nm_per_μm": 0, "efficiency_of_an_ideal_solar_cell_0.5_μm_thick_by_direct_absorption_percent": 6.7}, "structure": {"cell": {"a": 6.815, "b": 5.54, "c": 6.216}, "sites": [["Ag", "2a", 0, 0.1823, 0], ["Ag", "4b", 0.2081, 0.7013, 0.0076], ["V", "2a", 0, 0.8273, 0.5543], ["O", "2a", 0, 0.1245, 0.6394], ["O", "2a", 0, 0.8218, 0.2812], ["O", "4b", 0.21, 0.6838, 0.6485]], "relaxed_in": "r²SCAN", "starting_structure": "a calculated one from the Alexandria database"}, "ground_state": {"method": "r²SCAN", "program": "dft", "energy_above_hull_meV_per_atom": 21, "magnetic_order": "none"}, "notes_on_the_results": {"notes": ["Every transition is moved up by 1.01 eV, which makes the least direct gap 2.14 eV, as in HSE06. The band gap in HSE06 is 2.10 eV, and without phonons nothing is absorbed between the two.", "The transition across r²SCAN's least direct gap, at Γ, is forbidden or nearly so: its Kane energy 2|p|²/m is under 0.01 eV. The first transition at that point whose mean Kane energy is 1 eV or more lies 2.32 eV higher.", "Direct absorption that is under 1 per μm, but can still matter in a thick piece, begins at the least direct gap of 2.14 eV.", "Some polarisation reaches 1 per μm at 2.69 eV, and at 2.95 eV all of them do, a spread of 0.26 eV. By axis, it is first reached at 2.71 eV along a, 2.95 eV along b and 2.69 eV along c.", "Up to 9 eV, the mean ε₂, smoothed by 0.1 eV, has peaks of 6.3 at 4.4 eV and 4.4 at 7.3 eV.", "The mean index rises by 0.1358 from 656 to 486 nm, for an Abbe number of 10.3, which doesn't count, since the crystal absorbs at or near those wavelengths.", "Sunlight (AM1.5G) offers 12.5 mA/cm² above the band gap of 2.10 eV, of which a film 500 nm thick on a mirror, with no reflection at its front, absorbs 4.1. With only the radiative loss of a perfect absorber with that gap, a film's efficiency would be 6.7%.", "The remaining notes are on the crystal's structure and ground state.", "The crystal lies 21 meV per atom above another structure of this formula, a measured one (COD 4001677) in space group C2/c."]}, "run_times": {"this_property": ["HSE06 single point with band energies (16 atoms, 64 k-points, bands at 1 k-point): 25 s on 16 vCPUs (AMD EPYC).", "r²SCAN single point with independent-particle optics (16 atoms, 72 k-points, 36-point k-mesh for the optics, 154 bands, k·p interpolation between the k-points): 67 s on 4 vCPUs (AMD EPYC).", "r²SCAN single point with independent-particle optics (16 atoms, 72 k-points, 1 k-point for the optics, 32 empty bands): 35 s on 4 vCPUs (AMD EPYC).", "Together these used 13 vCPU-minutes."]}}